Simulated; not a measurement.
{"formula": "C32H28Co3N6O10", "space_group": "P-1", "property": "effective masses", "method": {"name": "r²SCAN+rVV10 without spin–orbit coupling or phonons, as the bare bands' conductivity masses, averaged over each edge's carriers at 300 K", "program": "The DFT code and BoltzTraP2 26.3.1"}, "notes": ["A carrier's mass is the harmonic mean over directions.", "The distance to the next band is the least at one k-point, among the states within 0.1 eV of the edge.", "A density-of-states mass is that of one band with both spins which would hold as many carriers.", "The moments are held in their order, which a real crystal may have lost at 300 K. Another order, even of nearly the same energy, can halve or double a heavy mass.", "Values are capped at 50 mₑ. A heavier mass is only rough, and the interpolation's noise can make it far too light.", "Coordinates of k are in the reciprocal axes of the conventional cell.", "The remaining notes are on the crystal's structure and ground state.", "Without a U, the gap in r²SCAN+rVV10 of a compound with moments on an open d shell can be several times too narrow.", "r²SCAN+rVV10 can choose the wrong magnetic order, or give one to a crystal that really has none."], "caution": "Some of these results are doubtful; see the notes after them.", "values": {"electron_mass_mₑ": 6.8, "electron_masses_by_direction_mₑ": {"at 7° from a": 3.3, "at 7° from the normal to the ac plane": 7.7, "at 2° from the normal to the ab plane": "over 50"}, "electron_mass_within_layers_mₑ": 4.6, "electron_density_of_states_mass_mₑ": 3.7, "effective_density_of_conduction_states_at_300_K_per_cm3": 1.8e+20, "conduction_bottom_at": "zone-boundary point k = (0.5, 0.5, 0)", "distance_to_the_next_conduction_band_of_its_spin_eV": 0.22, "distance_to_the_conduction_bottom_of_the_other_spin_eV": 0.1, "hole_mass_mₑ": "over 50", "hole_masses_by_direction_mₑ": {"at 2° from [1−10]": "over 50", "at 21° from [110]": "over 50", "at 15° from c": "over 50"}, "hole_mass_within_layers_mₑ": "over 50", "hole_density_of_states_mass_mₑ": 11, "effective_density_of_valence_states_at_300_K_per_cm3": 8.9e+20, "valence_top_at": "zone-boundary point k = (0, 0.5, 0.5)", "distance_to_the_next_valence_band_of_its_spin_eV": 0.21, "distance_to_the_valence_top_of_the_other_spin_eV": 0.24}, "structure": {"cell": {"a": 8.19, "b": 9.892, "c": 10.139, "alpha": 88.75, "beta": 88.26, "gamma": 69.53}, "sites": [["N", "2i", 0.143, 0.7756, 0.0306], ["N", "2i", 0.3534, 0.8978, 0.4352], ["N", "2i", 0.4784, 0.0343, 0.7076], ["H", "2i", -0.0087, 0.7125, 0.9049], ["H", "2i", 0.0327, 0.728, 0.5998], ["H", "2i", 0.0486, 0.1146, 0.4939], ["H", "2i", 0.036, 0.4797, 0.6658], ["H", "2i", 0.1418, 0.2365, 0.7751], ["H", "2i", 0.1517, 0.4477, 0.9409], ["H", "2i", 0.2356, 0.1915, 0.2507], ["H", "2i", 0.222, 0.5505, 0.5022], ["H", "2i", 0.2743, 0.2249, 0.4137], ["H", "2i", 0.2716, 0.0848, 0.995], ["H", "2i", 0.2636, 0.9078, 0.5114], ["H", "2i", 0.3075, 0.8197, 0.1586], ["H", "2i", 0.4686, 0.5598, 0.2161], ["H", "2i", 0.4815, 0.6169, 0.5578], ["Co", "1a", 0, 0, 0], ["Co", "2i", 0.3565, 0.9179, 0.8045], ["C", "2i", 0.0283, 0.9107, 0.7033], ["C", "2i", 0.053, 0.159, 0.3946], ["C", "2i", 0.0999, 0.6738, 0.9712], ["C", "2i", 0.1661, 0.4048, 0.6429], ["C", "2i", 0.1859, 0.5278, -0.0069], ["C", "2i", 0.2228, 0.2698, 0.7042], ["C", "2i", 0.235, 0.1528, 0.3523], ["C", "2i", 0.2743, 0.7335, 0.1157], ["C", "2i", 0.2722, 0.4459, 0.5508], ["C", "2i", 0.3185, 0.484, 0.0839], ["C", "2i", 0.3635, 0.5897, 0.1466], ["C", "2i", 0.3695, 0.0064, 0.3584], ["C", "2i", 0.3898, 0.1766, 0.6703], ["C", "2i", 0.4096, 0.3261, 0.1098], ["C", "2i", 0.4394, 0.3542, 0.5173], ["C", "2i", 0.4954, 0.2198, 0.5792], ["O", "2i", 0.0511, 0.0482, 0.1904], ["O", "2i", 0.1774, 0.9175, 0.6707], ["O", "2i", 0.2229, 0.0268, 0.9443], ["O", "2i", 0.3634, 0.2358, 0.0527], ["O", "2i", 0.4669, 0.7079, 0.8075]], "relaxed_in": "r²SCAN+rVV10", "starting_structure": "a measured one from the Crystallography Open Database"}, "ground_state": {"method": "r²SCAN+rVV10", "program": "dft", "energy_above_hull_meV_per_atom": 164, "magnetic_order": "ferrimagnetic", "kind_of_order_is_decided_in_this_method": false}, "notes_on_the_results": {"notes": ["Electrons, whose edge lies at the zone-boundary point k = (0.5, 0.5, 0): 3.27 mₑ at 7° from a, 7.67 at 7° from the normal to the ac plane and 270 at 2° from the normal to the ab plane, with a harmonic mean of 6.81. Within the layers the mass runs from 3.27 mₑ at 7° from a to 7.68 at 7° from the normal to the ac plane, with a harmonic mean of 4.58. Their density-of-states mass, that of one band with both spins which would hold as many carriers as all their valleys do, is 3.71 mₑ. At the edge's own wavevector, the next band of its spin lies 0.46 eV higher. Among the states within 0.1 eV of the edge, that vertical distance falls to about 0.22 eV. The other spin's edge lies about 0.10 eV higher.", "Holes, whose edge lies at the zone-boundary point k = (0, 0.5, 0.5): 51 mₑ at 2° from [1−10], 490 at 21° from [110] and 2000 at 15° from c, with a harmonic mean of 140. Within the layers the mass runs from 51 mₑ along [1−10] to 520 at 13° from [110], with a harmonic mean of 94. Their density-of-states mass, that of one band with both spins which would hold as many carriers as all their valleys do, is 10.8 mₑ. At the edge's own wavevector, the next band of its spin lies 0.24 eV lower. Among the states within 0.1 eV of the edge, that vertical distance falls to about 0.21 eV. The other spin's edge lies about 0.24 eV lower.", "HSE06 puts the valence top at zone-boundary point k = (0.5, 0, 0), so the holes' masses may differ from these.", "The gap of these bands, 1.18 eV, is well under HSE06's, 2.98, but HSE06 can overstate the gaps of such compounds, so either may be the nearer.", "The remaining notes are on the crystal's structure and ground state.", "The magnetic order is undecided, since the lowest states are too close to rank with confidence.", "The gap depends on the order: in r²SCAN+rVV10 and on the same k-points, another state, with opposed spins and no net moment, has a gap that is 0.06 eV wider."], "on_the_method": {"known_error": "We have no test on magnets or on bands as narrow as its electrons' and holes', whose masses depend strongly on the functional, and whose real carriers often hop as small polarons."}}, "run_times": {"this_property": ["r²SCAN+rVV10 single point with band energies, 5 runs (79 atoms, 60 k-points, spin-polarised): from 59 s (bands at 1 k-point) to 4.3 min (bands at 320 k-points) on 16 vCPUs (AMD EPYC), summing to 14 min.", "BoltzTraP2, band interpolation and Boltzmann transport (79 atoms, 8 bands, 271 irreducible k-points): 3 s on 4 vCPUs (AMD EPYC).", "Together these used 3.8 vCPU-hours."]}}